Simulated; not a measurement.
{"formula": "Li2MoOF5", "space_group": "Cm", "property": "refractive index and optical absorption", "method": {"name": "r²SCAN+U by independent particles, moved to HSE06's gap, without excitons, local fields, phonons or spin–orbit coupling", "program": "dft", "known_error": "We have no test on magnets, and in our tests on 54 other crystals with direct gaps over 1.2 eV, it missed the refractive index measured below the gap by 3% on average."}, "notes": ["In a magnet one shift for all transitions is crude, and those within an ion's own shell, which colour many such crystals, are missing.", "The onsets share the error of HSE06's gap. In our one test on a magnet of a 4d or 5d metal HSE06's gap was about 2 eV wider than the measured one, and in 44 magnetic insulators of 3d metals it missed by 0.7 eV on average.", "Coordinates of k are in the reciprocal axes of the conventional cell.", "The remaining notes are on the crystal's structure and ground state.", "The gap in r²SCAN+U may be too narrow, but a U on Mo or W can also open a gap in a crystal that is really a metal.", "r²SCAN+U can choose the wrong magnetic order, or give one to a crystal that really has none.", "A U can give moments to a compound with one d electron that really has none, as it does the metal SrVO₃, and VO₂, whose ions really pair."], "caution": "The crystal's structure or ground state is in some doubt; see the notes after the results.", "values": {"refractive_index_at_long_wavelengths": 1.7, "electronic_permittivity": 2.89, "refractive_index_at_589_nm": 1.73, "refractive_index_at_589_nm_by_polarisation": {"along b": 1.62, "at 38° from c": 1.63, "at 38° from a": 1.92}, "birefringence_at_long_wavelengths": 0.269, "birefringence_at_589_nm": 0.299, "abbe_number": 32, "onset_of_direct_absorption_at_1_per_μm_eV": 3.44, "onset_above_band_gap_eV": 0.12, "onset_of_direct_absorption_at_10_per_μm_eV": 5.7, "direct_absorption_at_589_nm_per_μm": 0, "efficiency_of_an_ideal_solar_cell_0.5_μm_thick_by_direct_absorption_percent": 0.9}, "structure": {"cell": {"a": 4.891, "b": 8.585, "c": 4.523, "beta": 90.1}, "sites": [["Li", "4b", 0, 0.1653, 0], ["Mo", "2a", 0.4862, 0, 0.5045], ["O", "2a", 0.2079, 0, 0.7239], ["F", "2a", 0.8247, 0, 0.2364], ["F", "4b", 0.1843, 0.3376, 0.7274], ["F", "4b", 0.3534, 0.1602, 0.2234]], "relaxed_in": "r²SCAN+U (U = 2.7 eV on Mo)", "starting_structure": "a guess, made by putting other elements into another crystal's structure, and relaxing or resizing it with learned potentials"}, "ground_state": {"method": "r²SCAN+U", "program": "dft", "energy_above_hull_meV_per_atom": 0, "magnetic_order": "ferromagnetic", "kind_of_order_is_decided_in_this_method": false}, "notes_on_the_results": {"notes": ["Every transition is moved up by 0.53 eV, which makes the least direct gap 3.41 eV, as in HSE06. The band gap in HSE06 is 3.32 eV, and without phonons nothing is absorbed between the two.", "The transition across r²SCAN+U's least direct gap, at the zone-boundary point k = (0.5, 0.5, 0), is forbidden or nearly so: its Kane energy 2|p|²/m is under 0.01 eV. The first transition at that point whose mean Kane energy is 1 eV or more lies 3.03 eV higher.", "The polarisations' onsets lie close together: their spread, from where one reaches 1 per μm to where all do, is 0.06 eV.", "Up to 10 eV, the mean ε₂, smoothed by 0.1 eV, has peaks of 0.24 at 3.6 eV, 3.1 at 5.9 eV and 4.2 at 6.5 eV.", "The remaining notes are on the crystal's structure and ground state.", "The magnetic order is undecided, since the lowest states are too close to rank with confidence.", "The gap depends on the order: in r²SCAN+U and on the same k-points, another state, with opposed spins and no net moment, has a gap that is 0.07 eV wider."]}, "run_times": {"this_property": ["HSE06 single point with band energies (9 atoms, 80 k-points, bands at 5 k-points, spin-polarised): 28 s on 16 vCPUs (Intel Xeon).", "r²SCAN+U single point with independent-particle optics (9 atoms, 448 k-points, 224-point k-mesh for the optics, 60 bands, k·p interpolation between the k-points, spin-polarised): 33 s on 16 vCPUs (Intel Xeon).", "r²SCAN+U single point with independent-particle optics (9 atoms, 448 k-points, 1 k-point for the optics, 19 empty bands, spin-polarised): 25 s on 16 vCPUs (AMD EPYC).", "Together these used 23 vCPU-minutes."]}}